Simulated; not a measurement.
{"formula": "YNiAl4Ge2", "space_group": "R-3m", "property": "optical response and colour of a metal", "method": {"name": "r²SCAN", "program": "dft", "known_error": "In our tests on 21 metals, its reflectance near 633 nm missed the measured one by 4 percentage points in the median, but by 19 to 28 in copper, TiN and AuAl₂, and in an earlier test by 38 in VN."}, "notes": ["The spectrum is that of independent particles, without local fields or spin–orbit coupling. The free electrons' damping isn't calculated, but taken as 0.1 eV. The transitions between bands are smeared by 0.1 eV, and their lifetimes, which would smooth peaks and dips, are left out.", "A reflectance is a flat surface's at normal incidence, and the colour is that of its mirror reflection in daylight. They and ε are means over polarisations. The film is free-standing and has that mean ε, and the sunlight is AM1.5G. The sphere is far smaller than the wavelength, and a value for a range is a mean over photon energy. The dip is the lowest clear local minimum from 390 to 750 nm, and its place is only rough.", "The lowest plasmon is taken as the first energy at which ε₁ rises through zero with an ε₂ under 2, or under 5 if that zero is sharp. The strongest peak of energy loss can lie far higher. Over 8 eV ε₁ often grazes zero, so the plasmon can be many eV wide, and another zero could have counted. Its energy hasn't been tested against measurement."], "values": {"unscreened_plasma_energy_of_free_electrons_eV": 3.47, "least_unscreened_plasma_energy_over_polarisations_eV": 2.7, "polarisation_of_plasmon_and_onset": "across c", "lowest_plasmon_eV": 15.89, "interband_onset_eV": null, "reflectance_percent": {"450 nm": 48, "550 nm": 51, "633 nm": 48, "650 nm": 47}, "permittivity_at_633_nm": {"ε1": 15, "ε2": 20}, "dip_in_reflectance": {"wavelength_nm": 410, "reflectance_percent": 45}, "interband_ε2": {"0.5 eV": 20, "0.75 eV": 27, "1 eV": 18, "1.25 eV": 15, "1.5 eV": 14, "2 eV": 21, "3 eV": 15, "5 eV": 11}, "colour_CIELAB": {"L*": 77, "a*": -3, "b*": 2, "C*": 4}, "sunlight_absorbed_by_an_opaque_piece_percent": 51, "daylight_through_a_10_nm_film_percent": 20, "width_of_hyperbolic_range_eV": 0.0, "absorption_of_a_small_sphere_in_water_um2_per_um3": {"400 to 700 nm": 11, "700 to 1350 nm": 5.5}, "mean_interband_ε2_from_800_to_2500_nm": 19}, "structure": {"cell": {"a": 4.071, "c": 30.847}, "sites": [["Y", "3a", 0, 0, 0], ["Ni", "3b", 0, 0, 0.5], ["Al", "6c", 0, 0, 0.189], ["Al", "6c", 0, 0, 0.423], ["Ge", "6c", 0, 0, 0.2764]], "relaxed_in": "r²SCAN", "starting_structure": "a calculated one from the Open Quantum Materials Database"}, "ground_state": {"method": "r²SCAN", "program": "dft", "energy_above_hull_meV_per_atom": 0, "magnetic_order": "none"}, "notes_on_the_results": {"notes": ["The free electrons' plasma energy is 3.47 eV (3.8 across c and 2.7 along c). The plasmon is given for light polarised across c, where the crystal conducts best. That polarisation's ε₁ first rises through zero at 1.03 eV, but with an ε₂ of 15 that is too damped to count as a plasmon. The lowest zero that is sharp, or has little loss, is the plasmon at 15.89 eV.", "Up to 8 eV, the mean ε₂ of the transitions between bands has local peaks of 28 at 0.7 eV, 22 at 2.2 eV and 19 at 3.8 eV. For light polarised across c, the ε₂ of the transitions between bands is already over 1 at 0.3 eV, the lowest energy that is looked at, so no onset is given. A clear window, in which it stays under 1 just above the plasmon, is looked for only where the plasmon lies under 5 eV.", "At 633 nm, depending on the polarisation, it reflects 51% across c and 44% along c, a contrast of 7 points.", "Between 0.5 and 5 eV, a small sphere of it in water absorbs with its most prominent peak at 1.12 eV, where its cross-section for each volume is 6.2 μm² per μm³ and ε is 2.4 + 13i for the polarisation that absorbs most. By 5 eV that cross-section has risen further, to 41. The sphere's plasmon needs ε₁ near −3.5 and a small ε₂.", "From 0.40 eV to 1.03 eV, ε₁ is negative for one polarisation and positive for another, and that is the widest of several such stretches. But to count as hyperbolic it has to be larger in size than ε₂ in both, and no such range is 0.05 eV wide. Within that stretch it comes nearest at 0.48 eV, where ε is −27 + 34i across c and 16 + 21i along c."]}, "run_times": {"this_property": ["r²SCAN single point with independent-particle optics (8 atoms, 512 k-points, 54 empty bands): 5.2 min on 4 vCPUs (AMD EPYC)."]}}